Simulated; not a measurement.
{"formula": "Cr0.5Ta0.5B2", "space_group": "P6/mmm", "property": "random alloy", "of": {"alloy": "Cr1-xTaxB2", "x": 0.5}, "method": {"name": "r²SCAN on a special quasirandom cell of 60 atoms, at 0 K and without the entropy of mixing", "program": "The DFT code, and icet 4.0 for the arrangement", "known_error": "We have no test on such alloys, and in our tests on eight alloys of two metals, the mixing energy missed the measured or fitted one by 17 meV per atom on average, and by 48 in Cu–Au."}, "notes": ["In our tests on metals, r²SCAN made strong magnets' moments 14% too large on average, and gave moments to many that have no magnetic order, which can also shift a mixing energy.", "The distances are means over each shared site's 12 nearest atoms.", "The formation energy is relative to antiferromagnetic bcc Cr, bcc Ta and α-rhombohedral B.", "r²SCAN puts the magnetic metals Cr, Fe and Co too low in energy beside many of their compounds, so one that has been made can seem unstable, most of all where that element is among its competing phases. In our tests, the formation energies of CoSb, Co₂P, Zr₂Co, HfCo₂, FeGe, FeSi and Cr₃Si lay about 0.1 to 0.2 eV per atom above measured ones, but those of Pt's alloys with Cr or Fe (CrPt₃, FePt, FePt₃ and Fe₃Pt) lay about as far below."], "structure": {"cell": {"a": 3.036, "c": 3.241}, "sites": [[{"Cr": 0.5, "Ta": 0.5}, "1a", 0, 0, 0], ["B", "2d", "1/3", "2/3", 0.5]], "relaxed_in": "r²SCAN", "starting_structure": "one between the relaxed CrB2 and TaB2, both begun in the structure of CrB2, which is a measured one from the Crystallography Open Database"}, "values": {"mixing_energy_meV_per_atom": -0.8, "interaction_parameter_eV_per_shared_site": -0.01, "formation_energy_eV_per_atom": -0.516, "net_spin_moment_μB_per_atom": null, "mean_sizes_of_spin_moments_in_atomic_spheres_μB": {"Cr": 2.28}, "density_g_per_cm3": 8.86, "volume_Å3_per_atom": 8.63, "volume_above_vegards_law_percent": 2.1, "mean_nearest_neighbour_distances_Å": {"Cr–B": 2.37, "Ta–B": 2.4}}, "ground_state": {"method": "r²SCAN", "program": "dft", "energy_above_hull_meV_per_atom": 48}, "notes_on_the_results": {"notes": ["Among measured and predicted phases the hull is of Ta5B12 (R-3m), CrB2 (P6/mmm) and CrB (I4_1/amd), and lies 49 meV per atom below the end members in this structure, from which the mixing energy is taken.", "The mixing energy takes the end members on the cell's own k-points, and would be −0.9 meV per atom with them on their usual meshes. In our tests on small cells of metals, the k-points left errors of up to 4 meV per atom in the mixing energy.", "The cell's spins were started in the antiferromagnetic order that was found for CrB2. No other start was tried, so a lower state may exist, and a real alloy's spins may be disordered. The mixing energy is taken from each end member's own lowest state, which for TaB2 has no moments.", "The cell's net moment of 0.07 μB per atom doesn't count as a value, since it depends on how this one arrangement shares the atoms between the two directions of spin.", "The structure is the supercell's average, in CrB2's symmetry, and the atoms lie up to 0.07 Å from its sites. A learned potential took the relaxation's first steps, and DFT finished it.", "Another structure of this formula, one from the Materials Project in space group P6/mmm, lies 41 meV per atom below the crystal. That structure has a formation energy of −0.557 eV per atom and 8.6 Å³ per atom, and is listed with 6 atoms in its primitive cell. On its own mesh of k-points, that structure's gap is zero in r²SCAN."]}, "run_times": {"this_property": ["r²SCAN single point, 20 runs: from 3 s (3 atoms, 8×8×8 k-mesh, spin-polarised) to 13 s (6 atoms, 1,848 k-points, spin-polarised) on 4 vCPUs (AMD EPYC), summing to 2.3 min.", "r²SCAN single point, 3 runs (12 atoms, spin-polarised, light settings): from 5 s to 6 s (both of those: 768 k-points) on 16 vCPUs (AMD EPYC), summing to 17 s.", "r²SCAN relaxation (3 atoms, 1,911 k-points, spin-polarised, 7 steps): 7 s on 4 vCPUs (AMD EPYC).", "r²SCAN relaxation, 3 runs (spin-polarised): from 6 s (6 atoms, 792 k-points, 7 steps) to 8 s (3 atoms, 22×22×22 k-mesh, 6 steps) on 16 vCPUs (AMD EPYC), summing to 21 s.", "r²SCAN single point with band energies (6 atoms, 1,848 k-points, bands at 670 k-points, spin-polarised): 8 s on 16 vCPUs (Intel Xeon).", "The learned potential PET-MAD, first guess at the structure, which DFT may not use (3 atoms): 14 s on 4 vCPUs (Intel Xeon).", "r²SCAN single point, 5 runs (3 atoms): from 3 s (448 k-points, spin-polarised) to 27 s (3,600 k-points) on 4 vCPUs, summing to 44 s.", "r²SCAN single point, 2 runs (spin-polarised): 19 s (6 atoms, 1,800 k-points) and 11 min (60 atoms, 180 k-points) on 16 vCPUs.", "r²SCAN relaxation, 2 runs (3 atoms): 4 s (1,584 k-points, 5 steps) and 10 s (8,820 k-points, 6 steps) on 4 vCPUs (AMD EPYC).", "r²SCAN relaxation (60 atoms, 96 k-points, spin-polarised, 5 steps): 3.0 min on 16 vCPUs (AMD EPYC).", "r²SCAN single point with band energies (3 atoms, 2,028 k-points, bands at 540 k-points): 6 s on 4 vCPUs (AMD EPYC).", "The learned potential PET-OMat, relaxations of the shaken end members, with the choice of their supercell (60 atoms): 23 s on 4 vCPUs (Intel Xeon).", "icet and the learned potential PET-OMat, search for a special quasirandom structure, and its relaxation to start DFT from (60 atoms): 39 s on 4 vCPUs (AMD EPYC).", "Together these used 4.4 vCPU-hours.", "Its runs, timed or not, include those on its pure end members."]}}